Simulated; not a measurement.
{"formula": "BaPt3As", "space_group": "Cmcm", "property": "Bader charges", "method": {"name": "r²SCAN, with Bader's analysis of the density", "program": "our DFT code", "known_error": "In our tests on over 100 crystals, our DFT code's and VASP's mean charges of an element differed by 0.01 e in the median, and by about 0.3 e at most, in perchlorates, where our DFT code's match a calculation with all the electrons."}, "notes": ["Sites are numbered by element in the order of the structure's list, and are given only where an element's atoms differ by 0.05 e or more.", "A Bader charge is not an oxidation state: in a salt it's usually smaller, and in an alloy it also counts how the atoms share the space.", "Our own script averages the atoms' charges, and gives any maximum of the density on a bond between two like atoms of a non-metal or metalloid to those atoms.", "Electrons between the atoms, as in an electride, count as an atom's unless the density has a maximum there.", "The values leave out spin–orbit coupling."], "values": {"mean_charges_e": {"Ba": 1.32, "Pt": -0.51, "As": 0.19}, "charges_of_unlike_sites_e": {"Pt1": -0.63, "Pt2": -0.45}, "mean_basin_volumes_Å3": {"Ba": 22.2, "Pt": 21.2, "As": 16.2}}, "structure": {"cell": {"a": 6.388, "b": 10.764, "c": 5.929}, "sites": [["Ba", "4c", 0, 0.2411, 0.25], ["Pt", "4c", 0, 0.685, 0.25], ["Pt", "8e", 0.2839, 0, 0], ["As", "4c", 0, 0.9096, 0.25]], "relaxed_in": "r²SCAN", "starting_structure": "a calculated one from the Alexandria database"}, "ground_state": {"method": "r²SCAN", "program": "our DFT code", "energy_above_hull_meV_per_atom": 65, "magnetic_order": "none"}, "run_times": {"this_property": ["Our DFT code, r²SCAN single point with Bader charges (10 atoms, 448 k-points): 69 s on 4 vCPUs (Intel Xeon)."]}}